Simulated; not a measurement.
{"formula": "Ca3RhAs2", "space_group": "Pnma", "property": "relaxed structure and formation energy", "method": {"name": "r²SCAN", "program": "dft", "known_error": "On compounds other than oxides and halides in our tests, it missed measured formation enthalpies by 0.06 eV per atom and volumes by 1.6% on average. Its competing phases and elements may have used any of our builds. Put on one zero, their energies agreed within 0.13 meV per atom in nine of ten, but about one magnetic run in fifty ended in another state."}, "notes": ["A learned potential took the relaxation's first steps, and DFT finished it. No distortion of lower symmetry was looked for, except any that an order of spins or orbitals brings, so the crystal may be unstable against one.", "The hull is built from a list of measured and predicted phases of these elements, in the same method. Most of those were relaxed by a learned potential and then loosely by DFT, which in a few left the potential's cell as it was.", "In our tests the cohesive energies of 22 transition metals missed by 0.4 eV per atom on average, and a compound carries its elements' errors in proportion.", "The states at the Fermi level are averaged over about 0.1 eV.", "A label such as Ca1 counts that element's sites, in the structure's order.", "The formation energy is relative to fcc Ca, fcc Rh and black As (not its usual form).", "Our list of phases has no other structure of this formula, so none was compared."], "structure": {"cell": {"a": 11.624, "b": 4.16, "c": 11.819}, "sites": [["Ca", "4c", 0.058, 0.25, 0.1234], ["Ca", "4c", 0.2144, 0.25, 0.8017], ["Ca", "4c", 0.3814, 0.25, 0.0501], ["Rh", "4c", 0.1278, 0.25, 0.3642], ["As", "4c", 0.3061, 0.25, 0.4878], ["As", "4c", 0.483, 0.25, 0.8087]], "relaxed_in": "r²SCAN", "before_relaxation": {"source": "a calculated one from the Alexandria database", "space_group": "Pnma", "cell": {"a": 11.688, "b": 4.193, "c": 11.87}, "sites": [["Ca", "4c", 0.0582, 0.25, 0.1227], ["Ca", "4c", 0.2134, 0.25, 0.802], ["Ca", "4c", 0.3816, 0.25, 0.0502], ["Rh", "4c", 0.1277, 0.25, 0.3639], ["As", "4c", 0.306, 0.25, 0.4879], ["As", "4c", 0.4827, 0.25, 0.8077]]}}, "values": {"formation_energy_eV_per_atom": -1.123, "energy_above_hull_meV_per_atom": 59, "cohesive_energy_eV_per_atom": 4.03, "band_gap_eV": 0.0, "states_at_fermi_level_per_eV_per_atom": 0.32, "unenhanced_sommerfeld_coefficient_mJ_per_K2_per_mol_of_atoms": 0.76, "density_g_per_cm3": 4.33, "volume_Å3_per_atom": 23.81, "magnetic_order": "none", "dimensions_of_bonding": 3, "is_polar": false, "nearest_neighbours_Å": {"Rh–As": 2.53, "Ca–Rh": 2.87}, "neighbours": {"Ca1": "1 Rh at 2.96 Å, 5 As (4 at 3.06 and 1 at 3.21 Å) and 7 Ca at 3.83 to 3.97 Å", "Ca2": "2 Rh at 2.87 Å, 4 As (1 at 2.99, 2 at 3.04 and 1 at 3.12 Å) and 7 Ca at 3.52 to 3.97 Å", "Ca3": "3 Rh (2 at 3.03 and 1 at 3.04 Å), 5 As (1 at 3.09 and 4 at 3.10 Å) and 6 Ca at 3.52 to 3.86 Å", "Rh": "3 As (2 at 2.53 and 1 at 2.54 Å) and 6 Ca at 2.87 to 3.04 Å", "As1": "1 Rh at 2.54 Å and 7 Ca at 3.04 to 3.21 Å", "As2": "2 Rh at 2.53 Å (110° apart) and 7 Ca at 2.99 to 3.12 Å"}, "lowest_mixture_of_other_formulas": [{"formula": "Ca3Rh2As2", "space_group": "Pbcm", "share_of_atoms": 0.583, "formation_energy_eV_per_atom": -1.043, "structure_is_from": "Alexandria"}, {"formula": "Ca3As2", "space_group": "Pnma", "share_of_atoms": 0.417, "formation_energy_eV_per_atom": -1.376, "structure_is_from": "our own calculations"}], "energy_above_that_mixture_meV_per_atom": 59}, "notes_on_the_results": {"notes": ["Through its 5 As, Ca1 shares edges with 9 Ca and 1 Rh, and corners with 12 Ca (Ca–As–Ca 80 to 157°) and 5 Rh. Through its 4 As, Ca2 shares a face with 1 Ca, edges with 3 Ca and 2 Rh, and corners with 15 Ca (Ca–As–Ca 77 to 153°) and 2 Rh. Through its 5 As, Ca3 shares a face with 1 Ca, edges with 6 Ca and 3 Rh, and corners with 15 Ca (Ca–As–Ca 77 to 157°) and 2 Rh. Through its 3 As, Rh shares edges with 6 Ca, and corners with 9 Ca and 2 Rh (Rh–As–Rh 110°).", "The relaxed crystal is itself among the listed phases, one from Alexandria.", "No lower state came from starting with parallel or opposed spins."]}, "run_times": {"relaxation_and_ground_state": ["The learned potential PET-MAD, first guess at the structure, which DFT may not use (24 atoms): 17 s on 4 vCPUs (AMD EPYC).", "r²SCAN single point (24 atoms, 20 k-points, spin-polarised): 48 s on 4 vCPUs (Intel Xeon).", "r²SCAN single point, 10 runs: from 13 s (24 atoms, 72 k-points, light settings) to 67 s (48 atoms, 36 k-points, spin-polarised, light settings) on 16 vCPUs (Intel Xeon), summing to 6.4 min.", "r²SCAN relaxation (24 atoms, 84 k-points, 6 steps): 49 s on 16 vCPUs (Intel Xeon).", "r²SCAN single point with band energies (24 atoms, 90 k-points, bands at 94 k-points): 86 s on 16 vCPUs (Intel Xeon).", "Together these used 2.4 vCPU-hours."]}}